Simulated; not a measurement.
{"formula": "Cu2Ga2Se3S", "space_group": "C2", "property": "relaxed structure and formation energy", "method": {"name": "r²SCAN", "program": "dft", "known_error": "On compounds other than oxides and halides in our tests, it missed measured formation enthalpies by 0.06 eV per atom and volumes by 1.6% on average. Its competing phases and elements may have used one too. Put on one zero, their energies agreed within 0.13 meV per atom in nine of ten, but about one magnetic run in fifty ended in another state."}, "notes": ["A learned potential took the relaxation's first steps, and DFT finished it. No distortion of lower symmetry was looked for, except any that an order of spins or orbitals brings, so the crystal may be unstable against one.", "The hull is built from a list of measured and predicted phases of these elements, in the same method. Most of those were relaxed by a learned potential and then loosely by DFT, which in a few left the potential's cell as it was.", "In our tests the cohesive energies of 22 transition metals missed by 0.4 eV per atom on average, and a compound carries its elements' errors in proportion.", "A label such as Se1 counts that element's sites, in the structure's order.", "The formation energy is relative to fcc Cu, α-Ga, trigonal Se and orthorhombic S₈.", "Our list of phases has no other structure of this formula, so none was compared.", "r²SCAN puts Cu's and Ag's filled d levels too high, so such a compound's gap is typically 0.6 to 1.1 eV too narrow, and can close."], "structure": {"cell": {"a": 12.236, "b": 5.542, "c": 5.526, "beta": 116.53}, "sites": [["Cu", "4c", 0.1177, 0, 0.8518], ["Ga", "4c", 0.1232, 0.4804, 0.3787], ["Se", "2a", 0, 0.7396, 0], ["Se", "4c", 0.2502, 0.735, 0.7568], ["S", "2b", 0, 0.2409, 0.5]], "relaxed_in": "r²SCAN", "before_relaxation": {"source": "a calculated one from the Open Quantum Materials Database", "space_group": "C2", "cell": {"a": 12.347, "b": 5.593, "c": 5.587, "beta": 116.62}, "sites": [["Cu", "4c", 0.1187, 0, 0.8558], ["Ga", "4c", 0.1228, 0.4795, 0.38], ["Se", "2a", 0, 0.7405, 0], ["Se", "4c", 0.2499, 0.7361, 0.758], ["S", "2b", 0, 0.2363, 0.5]]}}, "values": {"formation_energy_eV_per_atom": -0.605, "energy_above_hull_meV_per_atom": 4, "cohesive_energy_eV_per_atom": 3.61, "band_gap_eV": 0.73, "gap_is_direct": true, "least_direct_gap_eV": 0.73, "density_g_per_cm3": 5.3, "volume_Å3_per_atom": 20.96, "magnetic_order": "none", "dimensions_of_bonding": 3, "is_polar": true, "nearest_neighbours_Å": {"Cu–S": 2.27, "Ga–S": 2.32, "Cu–Se": 2.41}, "neighbours": {"Cu": "1 S at 2.27 Å and 3 Se (1 at 2.41, 1 at 2.42 and 1 at 2.43 Å) [CuSSe₃ tetrahedron, angles 106 to 114°]", "Ga": "1 S at 2.32 Å and 3 Se (2 at 2.42 and 1 at 2.43 Å) [GaSSe₃ tetrahedron]", "Se1": "2 Cu at 2.43 Å and 2 Ga at 2.43 Å", "Se2": "2 Cu at 2.41 and 2.42 Å and 2 Ga at 2.42 Å", "S": "2 Cu at 2.27 Å and 2 Ga at 2.32 Å"}, "shortest_distances_of_other_pairs_Å": {"Cu–Cu": 3.66, "Cu–Ga": 3.75, "Ga–Ga": 3.81}, "lowest_mixture_of_other_formulas": [{"formula": "CuGaSe2", "space_group": "I-42d", "share_of_atoms": 0.75, "formation_energy_eV_per_atom": -0.575, "structure_is_from": "the Materials Project"}, {"formula": "CuGaS2", "space_group": "I-42d", "share_of_atoms": 0.25, "formation_energy_eV_per_atom": -0.712, "structure_is_from": "the Materials Project"}], "energy_above_that_mixture_meV_per_atom": 4}, "measured": ["Measured on CuGaS0.5Se1.5 (alloy, I-42d): band gap 1.87 eV (experimental value quoted from Samanta).", "Measured on CuGaS0.5Se1.5 (alloy, I-42d): optical gap 1.67 eV (absorption)."], "notes_on_the_results": {"notes": ["Through its 3 Se and 1 S, Cu shares corners with 4 Cu (Cu–S/Se–Cu 107 to 112°) and 8 Ga. Through its 3 Se and 1 S, Ga shares corners with 8 Cu and 4 Ga (Ga–S/Se–Ga 107 to 110°).", "The relaxed crystal is itself among the listed phases, one from OQMD.", "No moments survive from a start with parallel spins.", "The band gap is direct, at Γ."]}, "run_times": {"relaxation_and_ground_state": ["The learned potential PET-MAD, first guess at the structure, which DFT may not use (8 atoms): 11 s on 4 vCPUs (AMD EPYC).", "r²SCAN single point, 2 runs (8 atoms): 11 s (60 k-points, spin-polarised) and 36 s (256 k-points) on 4 vCPUs.", "r²SCAN single point (8 atoms, 245 k-points): 3 s on one H100 GPU.", "r²SCAN relaxation (8 atoms, 135 k-points, 5 steps): 26 s on 4 vCPUs (Intel Xeon 6975P-C).", "r²SCAN single point with band energies, 2 runs (8 atoms, 128 k-points): 29 s (bands at 218 k-points) and 29 s (bands at 5 k-points) on 4 vCPUs.", "Together these used 9.5 vCPU-minutes and 3 s of an H100."]}}